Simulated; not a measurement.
{"formula": "Ba2BiSbO6", "space_group": "C2/m", "property": "point defect", "of": {"defect": "Bi on Ba's site"}, "method": {"name": "r²SCAN supercell at one k-point, searched from several starting structures in PBEsol, relaxed in VASP, given its energies by single points in our DFT code, corrected for its size, and set against HSE06's band edges", "program": "VASP 6.6.1 for the supercells' structures, with our DFT code for their energies, our DFT code for the band edges and the permittivity, and pydefect 0.10.1 for the correction", "known_error": "This sort of defect wasn't checked systematically, but donors' levels deeper than 0.1 eV were 0.4 eV from measured ones on average, and anion vacancies' 0.6 eV; formation energies were 0.5 eV off for Schottky and Frenkel pairs, nearly all in halides, and a like calculation of neutral oxygen vacancies was 0.8 eV off. All those tests but the oxygen vacancies' had VASP's energies for the supercells, and not our DFT code's. The cells weren't relaxed again in our DFT code, which would usually change the energies only slightly. A capture's relaxation and emission peak are more sensitive to that."}, "notes": ["Charges from +3 to +1 were calculated, in a supercell of 60 atoms whose images lie 10.5 Å apart. There, at one mean-value k-point, away from Γ, VASP relaxed ten defect structures with PBEsol, and then, with r²SCAN, the best at each charge that the defect held. A relaxation stops, often at its first step in the second functional, once it is predicted to gain under 4 meV more in the first or 8 meV in the second, and that gain is counted. One that runs out of steps may have up to 50 meV left. The size correction (after Kumagai and Oba) uses a static permittivity of 28 to 32 by axis.", "Only the nearest neighbours are listed, so longer bonds may be left out. In such a compound of Bi, HSE06's gap may be too wide as well as too narrow, and the levels' depths err with it. The edges' error also passes into the formation energies of charged states, and of those with a shallow or localised carrier.", "The remaining notes are on the crystal's structure and ground state.", "With spin–orbit coupling a gap in r²SCAN is usually too narrow, so it needn't be nearer the real one than the gap without."], "caution": "Some of these results are doubtful; see the notes after them.", "structure": {"cell": {"a": 10.465, "b": 6.041, "c": 6.094, "beta": 125.32}, "sites": [["Ba", "4i", 0.2489, 0, 0.7459], ["Bi", "2a", 0, 0, 0], ["Sb", "2d", 0, 0.5, 0.5], ["O", "4i", 0.2692, 0, 0.2141], ["O", "8j", 0.0294, 0.2666, 0.2999]], "relaxed_in": "r²SCAN", "starting_structure": "a measured one from the Crystallography Open Database"}, "values": {"host_band_gap_eV": 2.81, "stable_charges": [1, 0], "further_charges_may_be_stable": true, "transition_levels": [{"charges": "+1/0", "above_valence_band_eV": 1.97, "below_conduction_band_eV": 0.84, "kind": "electron localised at the defect"}], "formation_energy_with_fermi_level_at_valence_band_top_eV": {"+1": -0.39, "0": 1.58}, "formation_energy_with_fermi_level_in_mid_gap_eV": 1.01, "growth_for_these_energies": {"favours_the_defect": "most", "chemical_potentials_from_elements_at_0_K_eV": {"Bi": 0.0, "Ba": -4.41}, "in_equilibrium_with": ["elemental Bi", "solid BaSb₂O₆ from the Materials Project", "solid Bi₂O₃ from the Materials Project"]}, "opposite_growth": {"chemical_potentials_from_elements_at_0_K_eV": {"Bi": -2.05, "Ba": -4.64}, "in_equilibrium_with": ["O₂ gas at 1000 K and 1 bar", "solid Ba₃Bi₂O₇ (structure by analogy)", "solid Ba₅Sb₂O₁₀ (structure by analogy)"], "adds_to_formation_energy_eV": 1.82}, "unpaired_electrons": {"+1": 0, "0": 1}, "capture_of_a_carrier": {"charge_before": 0, "captures": "hole", "zero_phonon_line_eV": 1.97, "relaxation_energy_eV": 1.65, "mean_phonon_energy_meV": 26, "huang_rhys_factor": 62.3, "classical_barrier_to_nonradiative_capture_eV": 0.02, "emission_peak_if_radiative_eV": null, "emission_width_at_300_K_eV": null}}, "ground_state": {"method": "r²SCAN", "program": "our DFT code", "energy_above_hull_meV_per_atom": 0, "magnetic_order": "none"}, "notes_on_the_results": {"notes": ["Aligned by the mean electrostatic potential, HSE06's valence-band top lies 0.41 eV below r²SCAN's, and its conduction-band bottom 0.14 eV above r²SCAN's, whose gap is 2.25 eV with the supercell's settings. These values leave out spin–orbit coupling, which narrows the ground state's gap by 0.26 eV. Unless it is said below, a deep level stays put while those edges move, so its depth changes by that edge's shift.", "The formation energies and levels are from single points in our DFT code with r²SCAN, at the same k-point, on the structures that VASP relaxed: the perfect cell's and the defect's at a charge of +1, and also as the trapped electron distorts it. The elements' energies are our DFT code's too, as the chemical potentials are. The structures, the spins, the orbitals that decide which states count and the relaxation that follows a capture are VASP's. So are r²SCAN's own gap and band edges above.", "At the level (+1/0) the electron is localised on a single Bi (one with 5 O neighbours). Its energy is taken from the orbital that it fills, in the distorted cell with that orbital empty, since r²SCAN would spread it out, and moves with the conduction-band bottom from r²SCAN to HSE06. It isn't known whether the defect can turn negative, since no starting structure put a second electron into the first one's distortion.", "At a charge of +1, it has 5 O at 2.29 to 2.44 Å, where Ba had 11 O at 2.74 to 3.25 Å (of which 7 O are now 3.28 to 3.74 Å away), and lies 0.7 Å off the site. At a charge of 0 the defect has the localised electron. 63% of its orbital is on one Bi. The Bi's 5 bonds to O, of 2.29 to 2.44 Å, change by between −0.03 and +0.78 Å. The Bi moves 0.28 Å relative to those neighbours.", "At a charge of 0 the defect can capture a hole from the valence-band top, which frees 1.97 eV. The atoms then move, by 8.1 amu^½ Å in mass-weighted distance, and give 1.65 eV to phonons, so the emission peaks at 0.32 eV. Of that relaxation, 0.34 eV is the correction for the cell's size, mostly for the ions' polarisation beyond it. The motion and its forces are only those within the cell. By the forces that set off that motion, the phonons' mean energy is 26 meV, and so the Huang–Rhys factor is 62. That makes the band 0.49 eV wide at half its height in the cold, and 0.72 eV at 300 K. The two states' parabolas cross 0.02 eV up, which is the classical barrier to capture without light. Any error in HSE06's gap passes into these energies. Stiff modes rule the phonons' mean energy, so the Huang–Rhys factor is a lower bound. By these energies so much of what the capture frees goes to phonons that it would hardly give light, so its peak and width are only for information. In our tests in GaN, this method's emission peaks were 0.15 to 0.9 eV too low.", "No run was made at a negative charge, since the search stops where PBEsol shows no level of the defect's own for more electrons, so such a state isn't ruled out.", "O₂ is taken as no richer than at 1000 K and 1 bar, and all else is at 0 K. With the Fermi level less than 0.39 eV above the valence-band top its energy is below zero, so it would form until it had pushed the Fermi level back.", "The remaining notes are on the crystal's structure and ground state.", "Without spin–orbit coupling, a wide gap in r²SCAN of an oxide of Bi is typically within about 10% of the measured edge of absorption."]}, "run_times": {"this_property": ["Our DFT code, r²SCAN single point, 4 runs: from 8 s (10 atoms, 4×4×4 k-mesh) to 33 s (60 atoms, 1 k-point, charged cell) on 4 vCPUs, summing to 87 s.", "Our DFT code, HSE06 single point with band energies (10 atoms, 4×4×4 k-mesh, bands at 3 k-points): 40 s on 16 vCPUs (AMD EPYC).", "Our DFT code, r²SCAN single point with band energies, 2 runs (10 atoms, 5×5×5 k-mesh): 10 s (bands at 4 k-points) and 14 s (bands at 16 k-points) on 4 vCPUs.", "Our DFT code, r²SCAN DFPT Γ-point phonons, permittivity and Born charges with their ground state (10 atoms, 4×4×4 k-mesh, further k-points of its own for the field's response): 22 s on 16 vCPUs (AMD EPYC).", "pydefect, finite-size charge corrections, 16 runs: 2 to 4 s each on 4 vCPUs, summing to 40 s.", "Its runs, timed or not, include those on the perfect crystal, and any on an element, but not those behind its hull of competing phases."]}}